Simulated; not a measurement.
{"material": "amorphous La₅₉Si₄₁ oxide", "family": "amorphous high-κ oxides", "design": {"base": "La", "second": "Si", "second_percent": 41, "third": null, "third_percent": 0, "fourth": null, "fourth_percent": 0, "nitrogen": 0}, "nominal_atomic_percent": {"La": 21.81, "O": 63.03, "Si": 15.16}, "method": "One cell of this glass, which learned potentials quenched from the melt and DFT then relaxed. One cell's values scatter about the glass's. Springs kept the hot anions from pairing. So fast a quench leaves more disorder than a real glass has, and the composition may really crystallise or unmix. VASP then calculated the cells in r²SCAN+rVV10 at one k-point, without spin. A cell counts as relaxed if no force is over 0.15 eV/Å. A learned potential proposes how the ions follow a strain or a field, and directions in which it slides are pinned. That can leave one cell's modulus a fifth too high. The moduli are Voigt's averages, an upper bound. Neighbours are counted within 1.32 times the cation's usual distance to its three nearest anions, and their means are over the cations. The mean bond length averages each kind of bond's median. The formation energy is from the elements' crystals and molecules, whose runs had their own cutoff and k-meshes, with no correction. The electrons' responses are plain r²SCAN's. The spectrum is of independent electrons on a finer mesh, with the empty bands raised by HSE06's shift. Tauc's line is fitted where α is 30,000 to 200,000 per cm, and no gap is given where it ends well below the cells' lowest transitions. The index is at 633 nm, from ε∞ in a finite field, with that spectrum's dispersion.", "check_against_measurements": {"summary": "Against measurements on dense films and bulk glasses of oxides and oxynitrides, this method's mean error, and its root-mean-square error in a change, were: density 1% low and 5% (45 cases); Young's modulus 18% low and 21% (29 cases); index 1% high and 3% (34 cases); dielectric constant κ 3% low and 37% (76 cases); Tauc gap 13% low and 23% (31 cases, and 1 with no value). Over amorphous materials of all sorts, they were 1% high and 2% for 50 bond lengths, and 1% high and 13% for 53 coordination numbers. No formation energy or thermal conductivity was compared.", "properties": {"density": {"bar": "met", "least_change_taken_as_resolved": "12%"}, "Young's modulus": {"bar": "missed, with an error in a change of 21% (23% among films), against a bar of 11% and 64% for predicting no change", "least_change_taken_as_resolved": "26%"}, "refractive index": {"bar": "missed, with an error in a change of 4.1% among films, against a bar of 3.5% and 19% for predicting no change", "least_change_taken_as_resolved": "7%"}, "dielectric constant κ": {"bar": "missed, with an error in a change of 37% (45% among films), against a bar of 15% and 90% for predicting no change", "least_change_taken_as_resolved": "57%"}, "Tauc gap": {"bar": "missed, with an error in a change of 23%, against a bar of 9% and 39% for predicting no change", "least_change_taken_as_resolved": "26%"}, "mean bond length": {"bar": "missed, with an error in a change of 2.7% among films, against a bar of 2% and 22% for predicting no change", "least_change_taken_as_resolved": "4%"}, "mean coordination number": {"bar": "missed, with an error in a change of 13% (15% among films), against a bar of 10% and 69% for predicting no change", "least_change_taken_as_resolved": "17%"}}}, "atoms_in_the_cell": {"La": 22, "O": 63, "Si": 15}, "density_g_per_cm3": 4.969, "youngs_modulus_gpa": 68.749, "mean_coordination": 5.946, "mean_bond_length_angstrom": 2.279, "formation_energy_ev_per_atom": -3.473, "static_dielectric_constant": 16.606, "refractive_index": 1.859, "tauc_gap_ev": 5.859, "bulk_modulus_gpa": 67.677, "shear_modulus_gpa": 25.832, "electronic_dielectric_constant": 3.379, "hse06_gap_between_levels_at_gamma_ev": 5.538, "failures": [], "structure_from_the_learned_potential": {"cubic_cell_side_angstrom": 11.486, "positions_angstrom": {"La": [[0.082, 5.506, 3.948], [7.235, 9.378, 6.138], [8.458, 5.339, 1.412], [3.134, 7.212, 0.291], [5.377, 6.996, 3.987], [3.741, 3.236, 9.594], [0.226, 3.014, 6.945], [10.957, 9.148, 1.244], [3.654, 0.569, 1.078], [9.159, 8.979, 9.218], [9.161, 0.497, 11.32], [10.923, 9.306, 5.711], [1.242, 6.585, 7.809], [7.644, 1.419, 7.873], [0.546, 0.559, 3.102], [0.639, 3.537, 11.4], [4.162, 10.817, 8.085], [4.84, 4.945, 6.822], [5.539, 0.401, 4.743], [6.558, 9.131, 0.972], [8.641, 5.935, 6.652], [4.481, 4.205, 1.863]], "O": [[3.242, 8.557, 3.733], [10.336, 11.205, 1.749], [11.213, 4.039, 9.119], [10.256, 6.494, 8.794], [11.068, 9.784, 10.473], [8.573, 9.408, 0.087], [10.009, 7.239, 2.304], [1.46, 11.214, 0.697], [1.716, 10.84, 9.562], [11.399, 2.452, 1.816], [8.086, 0.255, 5.364], [7.152, 6.664, 9.228], [5.08, 2.427, 0.248], [5.65, 9.592, 3.396], [10.814, 0.11, 5.233], [11.397, 5.194, 6.307], [2.754, 4.922, 8.203], [3.585, 11.19, 3.29], [5.983, 2.372, 3.88], [10.31, 5.209, 11.222], [8.552, 4.541, 9.272], [4.7, 2.549, 7.337], [7.165, 4.032, 5.741], [6.778, 5.071, 11.339], [0.737, 2.838, 4.472], [3.029, 3.089, 5.456], [2.721, 8.714, 7.578], [0.795, 9.684, 3.431], [3.536, 0.519, 6.077], [4.806, 7.249, 8.137], [3.612, 6.775, 5.921], [9.588, 2.127, 6.404], [7.33, 1.784, 10.244], [4.989, 4.706, 4.445], [5.284, 7.994, 10.661], [6.932, 4.611, 2.96], [9.078, 9.102, 4.139], [1.589, 8.091, 10.073], [2.828, 4.678, 0.03], [11.303, 1.249, 10.519], [9.358, 6.537, 4.607], [6.227, 0.053, 0.523], [7.494, 7.462, 2.717], [0.978, 7.583, 4.844], [9.612, 1.751, 3.681], [0.098, 9.085, 8.065], [4.012, 9.502, 1.334], [2.829, 2.232, 2.796], [8.801, 11.255, 8.886], [6.616, 9.13, 8.627], [2.317, 4.69, 3.375], [4.881, 0.765, 9.839], [1.446, 7.496, 2.132], [6.092, 11.451, 7.021], [2.215, 1.998, 7.81], [2.28, 1.71, 10.827], [4.859, 9.18, 6.211], [8.87, 2.606, 1.161], [9.909, 4.263, 2.911], [4.619, 6.469, 1.825], [9.102, 8.376, 6.921], [5.903, 4.342, 8.934], [6.731, 6.987, 5.921]], "Si": [[3.342, 2.009, 6.648], [6.425, 3.87, 4.31], [9.879, 2.732, 2.395], [7.047, 5.073, 9.777], [5.987, 1.28, 10.941], [1.196, 0.45, 10.732], [2.252, 3.201, 3.983], [8.938, 7.642, 3.48], [5.934, 7.796, 9.196], [4.084, 9.708, 2.943], [0.828, 9.406, 9.482], [9.473, 1.058, 5.166], [1.629, 8.293, 3.53], [3.974, 8.012, 6.873], [10.092, 5.119, 9.619]]}}, "structure_relaxed_by_dft": {"cubic_cell_side_angstrom": 11.444, "positions_angstrom": {"La": [[0.078, 5.477, 3.951], [7.209, 9.348, 6.1], [8.428, 5.326, 1.407], [3.112, 7.166, 0.284], [5.346, 6.994, 3.982], [3.753, 3.229, 9.57], [0.208, 2.97, 6.954], [10.92, 9.114, 1.234], [3.637, 0.574, 1.075], [9.115, 8.955, 9.18], [9.134, 0.493, 11.274], [10.876, 9.283, 5.701], [1.243, 6.543, 7.758], [7.564, 1.431, 7.833], [0.56, 0.558, 3.112], [0.656, 3.548, 11.384], [4.139, 10.764, 8.062], [4.805, 4.915, 6.777], [5.489, 0.416, 4.719], [6.531, 9.084, 0.974], [8.599, 5.898, 6.64], [4.511, 4.188, 1.858]], "O": [[3.224, 8.519, 3.728], [10.312, 11.17, 1.746], [11.213, 4.06, 9.097], [10.231, 6.508, 8.772], [11.031, 9.762, 10.424], [8.554, 9.343, 0.095], [9.973, 7.213, 2.285], [1.457, 11.177, 0.684], [1.718, 10.813, 9.502], [11.372, 2.438, 1.809], [8.041, 0.256, 5.342], [7.137, 6.647, 9.181], [5.078, 2.419, 0.257], [5.623, 9.572, 3.381], [10.784, 0.131, 5.246], [11.326, 5.158, 6.297], [2.756, 4.9, 8.182], [3.528, 11.153, 3.285], [5.949, 2.365, 3.825], [10.284, 5.224, 11.198], [8.546, 4.529, 9.225], [4.708, 2.503, 7.322], [7.14, 3.987, 5.734], [6.753, 5.054, 11.29], [0.754, 2.803, 4.486], [3.065, 3.08, 5.431], [2.723, 8.709, 7.575], [0.782, 9.649, 3.429], [3.484, 0.497, 6.052], [4.787, 7.206, 8.094], [3.547, 6.734, 5.909], [9.523, 2.136, 6.398], [7.309, 1.79, 10.198], [4.979, 4.699, 4.415], [5.25, 7.957, 10.62], [6.936, 4.596, 2.954], [9.047, 9.087, 4.123], [1.583, 8.061, 10.044], [2.843, 4.67, 0.027], [11.26, 1.265, 10.454], [9.318, 6.516, 4.595], [6.245, 0.053, 0.557], [7.456, 7.448, 2.707], [0.962, 7.558, 4.861], [9.575, 1.747, 3.671], [0.109, 9.048, 8.014], [3.977, 9.474, 1.32], [2.836, 2.226, 2.777], [8.754, 11.215, 8.825], [6.565, 9.117, 8.589], [2.298, 4.683, 3.362], [4.865, 0.718, 9.839], [1.421, 7.451, 2.135], [6.046, 11.401, 6.976], [2.208, 1.996, 7.797], [2.279, 1.723, 10.785], [4.837, 9.121, 6.141], [8.836, 2.587, 1.145], [9.886, 4.249, 2.884], [4.629, 6.453, 1.818], [9.052, 8.339, 6.894], [5.912, 4.312, 8.863], [6.689, 6.926, 5.906]], "Si": [[3.332, 1.992, 6.631], [6.412, 3.85, 4.292], [9.847, 2.712, 2.378], [7.035, 5.052, 9.728], [5.986, 1.261, 10.92], [1.194, 0.464, 10.678], [2.256, 3.192, 3.971], [8.904, 7.623, 3.465], [5.904, 7.768, 9.155], [4.052, 9.678, 2.932], [0.834, 9.374, 9.433], [9.429, 1.063, 5.155], [1.61, 8.251, 3.533], [3.947, 7.978, 6.84], [10.075, 5.128, 9.591]]}}, "run_times": ["melt and quench on the learned potential PET-MAD-S 1.6 (with VASP's single points, to correct its pressure), 6 runs (100 to 103 atoms): 7,327 to 8,605 s each on 4 vCPUs (AMD EPYC).", "r²SCAN+rVV10 relaxation in VASP, 6 runs (100 to 103 atoms): 438 to 1,189 s each on 16 vCPUs (AMD EPYC, Intel Xeon).", "r²SCAN response to a field in VASP, 4 runs (100 to 103 atoms): 1,656 to 3,093 s each on 16 vCPUs (AMD EPYC, Intel Xeon).", "r²SCAN+rVV10 force constants in VASP, 4 runs (100 to 103 atoms): 832 to 1,421 s each on 16 vCPUs (AMD EPYC, Intel Xeon).", "r²SCAN+rVV10 elastic constants in VASP, 6 runs (100 to 103 atoms): 1,358 to 1,958 s each on 16 vCPUs (AMD EPYC, Intel Xeon).", "HSE06 levels in VASP, 4 runs (100 to 103 atoms): 349 to 474 s each on 16 vCPUs (AMD EPYC).", "r²SCAN optical spectrum in VASP, 4 runs (100 to 103 atoms): 1,130 to 1,817 s each on 16 vCPUs (AMD EPYC)."]}